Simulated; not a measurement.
{"formula": "Cu2HgSnTe4", "space_group": "I-42m", "property": "point defect", "of": {"defect": "F on Te's site"}, "method": {"name": "HSE06 supercell at one k-point, with the atoms held where r²SCAN+rVV10 left them after a search in PBEsol, and corrected for its size", "program": "VASP 6.6.1, with our DFT code for the band gap and the permittivities, and pydefect 0.10.1 for the correction", "known_error": "Twenty donors' levels were 0.13 eV from measured ones on average, but the eight deeper than 0.1 eV were 0.3 off and the worst 1.2; those tests had no host whose gap r²SCAN closes."}, "notes": ["Charges from +1 to −1 were calculated, in a supercell of 48 atoms whose images lie 11.6 Å apart. There, at one mean-value k-point, away from Γ, VASP relaxed nine defect structures with PBEsol, and then, with r²SCAN+rVV10, the best at each charge that the defect held. A relaxation stops, often at its first step in the second functional, once it is predicted to gain under 4 meV more in the first or 8 meV in the second, and that gain is counted. One that runs out of steps may have up to 50 meV left. The size correction (after Kumagai and Oba) uses a static permittivity of 13.0 to 14.7 by axis, from our DFT code's perturbation theory with r²SCAN. That functional gives this crystal next to no gap, so the permittivity is a rough one, from a coarse k-mesh that avoids the points of high symmetry, and with the response to a field in HSE06.", "Only the nearest neighbours are listed, so longer bonds may be left out.", "The remaining notes are on the crystal's structure and ground state.", "r²SCAN+rVV10 puts Cu's and Ag's filled d levels too high, so such a compound's gap is typically 0.6 to 1.1 eV too narrow, and can close."], "caution": "Some of these results are doubtful; see the notes after them.", "values": {"host_band_gap_eV": 0.39, "stable_charges": [1, 0], "further_charges_may_be_stable": true, "transition_levels": [{"charges": "+1/0", "above_valence_band_eV": null, "below_conduction_band_eV": null}]}, "structure": {"cell": {"a": 6.22, "c": 12.295}, "sites": [["Cu", "4d", 0, 0.5, 0.25], ["Hg", "2a", 0, 0, 0], ["Sn", "2b", 0, 0, 0.5], ["Te", "8i", 0.2476, 0.2476, 0.3574]], "relaxed_in": "r²SCAN+rVV10", "starting_structure": "a calculated one from the Materials Project"}, "ground_state": {"method": "r²SCAN+rVV10", "program": "our DFT code", "energy_above_hull_meV_per_atom": 2, "magnetic_order": "none"}, "notes_on_the_results": {"notes": ["VASP then ran HSE06 on two of the defect's structures and on the perfect cell, with the atoms held. Those are the states that were stable in r²SCAN or might become so, and the hybrid hasn't tested any other charge. The valence-band top is the perfect cell's highest level, moved by r²SCAN's step from its k-point to the true top, and the gap of 0.4 eV is HSE06's by our DFT code. Spin–orbit coupling is left out, and may narrow that gap by up to a few tenths of an eV.", "As the Fermi level rises through the gap, the defect's charge goes from +1 to 0. (+1/0) isn't settled: at a charge of 0, not every starting structure settled in the search for a distortion that traps its electron. It isn't known whether the defect can turn negative.", "Counting from the valence-band top, the study from r²SCAN+rVV10's energies, in the same gap, has (+1/−1) unsettled at 0.35 eV.", "At a charge of +1, it has 1 Sn at 1.96 Å, where Te had 2 Cu at 2.57 Å, 1 Sn at 2.80 Å and 1 Hg at 2.83 Å (of which 2 Cu are now 3.69 Å away and 1 Hg is now 3.37 Å away), and lies 1.0 Å off the site.", "In r²SCAN+rVV10 the crystal's bands meet or nearly do, so its step to the valence-band top is rough."]}, "run_times": {"this_property": ["Our DFT code, r²SCAN single point, 2 runs (8 atoms): 10 s (36 k-points) and 32 s (392 k-points) on 4 vCPUs (Intel Xeon).", "Our DFT code, r²SCAN single point with band energies, 2 runs (8 atoms, 200 k-points): 13 s (bands at 100 k-points) and 20 s (bands at 301 k-points) on 16 vCPUs (AMD EPYC).", "Our DFT code, r²SCAN single point with band energies, 2 runs (8 atoms): 13 s (75 k-points, bands at 4 k-points) and 23 s (200 k-points, bands at 7 k-points) on 4 vCPUs (Intel Xeon).", "Our DFT code, HSE06 single point with band energies, 2 runs (8 atoms, 75 k-points): 35 s (bands at 1 k-point) and 80 s (bands at 3 k-points) on 16 vCPUs (AMD EPYC).", "Our DFT code, HSE06 single point (8 atoms, 75 k-points): 46 s on 16 vCPUs (AMD EPYC).", "Our DFT code, r²SCAN DFPT permittivity and Born charges with their ground state, stopped by an error (8 atoms, 32 k-points): 17 s on 16 vCPUs (AMD EPYC).", "Our DFT code, HSE06 DFPT permittivity and Born charges with their ground state (8 atoms, 32 k-points): 32 min on 16 vCPUs (AMD EPYC).", "Our DFT code, r²SCAN DFPT Γ-point phonons with their ground state (8 atoms, 32 k-points): 43 min on 4 vCPUs (Intel Xeon).", "pydefect, finite-size charge corrections, 14 runs: 2 to 4 s each on 4 vCPUs (AMD EPYC), summing to 36 s.", "Its runs, timed or not, include those on the perfect crystal, and the semilocal search for the defect's structures."]}}